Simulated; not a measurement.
{"property": "core-level binding energies and their shifts (XPS)", "surface": "amorphous HfO₂ with 6.7 OH per nm²", "species": "BuNH2 (butylamine), adsorbed whole. Its N is bonded to 1 Hf of the surface.", "structure_from": "r²SCAN+rVV10 in our DFT code relaxed it, after a search with a learned potential. It's the lowest structure found in which the adsorbate stays whole, and its reactions, which may lead lower, weren't searched for. In that functional it lies at -1.51 eV from the clean slab and the free adsorbate.", "series": ["Core levels after adsorption of ammonia and the primary amines, RNH2, on amorphous HfO₂ with 6.7 OH per nm², changing the group R", "Core levels after adsorption of butyl compounds, BuX, on amorphous HfO₂ with 6.7 OH per nm², changing the head group X", "Core levels after adsorption of BuNH2 on hydroxylated amorphous oxides, changing the oxide"], "slab": "The slab was cut from a glass that the learned potential PET-MAD-S 1.6 quenched from the melt, and that r²SCAN+rVV10 relaxed to zero stress. Its lower part is held, and carries three split water molecules. That potential placed the water, and annealed the slab, and r²SCAN+rVV10 then chose among several forms. Here its cell has 63 O, 28 Hf, 25 H, 4 C and N in all, on 1.19 nm², which makes 0.84 of the added species per nm². This is one patch of 1.2 nm² of one glass, whose sites differ from each other and from other patches'.", "definition": "A binding energy is the energy that takes one electron out of that atom's core shell, with the other electrons relaxed and the nuclei held, as in the main line of an X-ray photoelectron spectrum (XPS). It counts from the clean face's vacuum level, with the substrate's own lines held where they are on the clean face, as spectra are aligned in practice. A measured spectrum counts from the sample's Fermi level, and so lies several eV lower, so it's the distances between the lines here, the substrate's included, that compare with one. A shift is this line less the other, so that a positive one is a higher binding energy. Its initial-state part is the change in the depth of the shell's Kohn–Sham level without a hole, and its final-state part is the rest, which is negative where the hole is better screened. Satellites, multiplets and vibrations are left out.", "method": "Plane-wave PAW DFT in VASP 6.6.1, in r²SCAN, HSE06 and PBEsol, all on that one structure, with a cutoff of 450 eV, real-space projectors, Gaussian smearing of 0.05 eV, the Γ point, and the Coulomb kernel cut off across the vacuum. The PAW files are O, Hf_sv_GW, H, C and N_GW. Each energy is the difference of two self-consistent total energies, with and without the hole (ΔSCF). The hole is spherical and has no spin, and the rest of the core is frozen. The runs have no spin. The electron leaves the slab. Our own classical correction turns the thin slab, with a hole in every cell, into a thick solid with one hole. It treats the hole as a charge in a layered dielectric (after Komsa and Pasquarello, Phys. Rev. Lett. 110, 095505, 2013), whose permittivity is the slab's own answer to a field in r²SCAN. With a hole the bands' fillings are held, with few or no empty bands, so VASP's warnings of too few bands and of their order are expected. The energy is minimised until a step gains under 3 meV, or for at most 16 steps (twice, if those still gain over 30), in PBEsol from the ground state's orbitals, and then in each other functional from the last one's. That aims at the state which grows out of the ground state, though where the hole pulls an empty level down, electrons can drift into it. Charges are Bader's, from critic2, and count the hole's own. They're only a rough guide to a shift, since a hole makes its atom's basin swell, and the border between two atoms of one element moves easily. So a species' gain of Bader electrons overstates what the hole draws from the slab, most of all where its atom is bonded to the surface. A bond here is a distance within about 0.4 Å of the sum of two covalent radii.", "scale": "The calculation gives only differences, so each functional is made to match one measured line of each element, which no shift depends on: N 1s at 405.52 eV in NH3 gas (as given by Jana and Herbert, 2023); C 1s at 290.84 eV in CH4 gas (as given by Wang and Chong, 2025); Hf 4f7/2 at 14.2 eV from the Fermi level in hafnium (as given by the X-Ray Data Booklet), with HSE06 made to match r²SCAN on HfCl4 gas instead; O 1s at 539.9 eV in H2O gas (as given by Ozaki et al., 2016). ", "known_errors": "Our lab check was on OH, water and small molecules on oxides, half of them on TiO₂. r²SCAN missed 14 measured shifts between two lines of one element in one sample by 0.30 eV on average, or 11% of their mean size (HSE06 by 0.31 eV and PBEsol by 0.29 eV), and by 1.1 at most, and had the right sign in 14 of the 14 of 0.2 eV or more. It missed 4 distances between lines of unlike elements by 0.34 eV on average, or 0.16% (HSE06 by 0.26 eV and PBEsol by 0.53 eV), and by 0.5 at most. That met our own marks. It had no case like this one, with such a species on this sort of substrate, so these values' errors may be larger. A transition metal's own line in a compound is less sure: r²SCAN missed 6 measured shifts of Ti, Cr, Fe and Co between gases by 0.45 eV on average, or 18% (HSE06 by 0.30 eV). The scale of Hf is set in a metallic crystal, and carries over to other materials less well. On such scales r²SCAN's binding energies of gases were off from measurements by -0.1 to +0.1 eV for Sn, -1.2 to -0.3 eV for Ti, -1.1 to -0.3 eV for Cr, +0.3 to +0.4 eV for Fe and +0.2 to +0.9 eV for Co (at most 0.3%), and no other element was tested. A distance between such a line and another element's has that error too, and shifts between like compounds should be surer. On the molecules by which we chose the PAW files, r²SCAN's shifts differed on average from those of all-electron PySCF, whose whole core relaxes, by 0.04 eV for N (1%; 8 molecules; 0.02 eV in the final-state part alone), 0.05 eV for C (1%; 10 molecules; 0.03 eV in the final-state part alone), 0.04 eV for Hf (2%; 3 molecules; 0.25 eV in the final-state part alone) and 0.03 eV for O (2%; 8 molecules; 0.05 eV in the final-state part alone). In tests on a few insulators and semiconductors, a line moved by 0.03 eV on average and 0.16 at most with the holes twice as far apart, at the same coverage (21 holes, in PBEsol); by 0.03 eV on average and 0.10 at most with a thicker slab (9 holes, in PBEsol); by 0.01 eV on average and 0.08 at most with a finer k-mesh (15 holes, in PBEsol); by 0.03 eV on average and 0.13 at most with a cutoff of 600 eV and exact projectors (9 holes, in r²SCAN). Between our thin slabs of one compound, the distance of the substrate's own lines from each other varies by up to about 0.4 eV (0.7 in SrTiO₃). No shift of a surface species from a free molecule was checked against measurements, and such a one also has the error of the face's vacuum level. The lines are for this coverage, and include the field of the species in the other cells. In three PBEsol tests outside metals, a quarter of the coverage moved a line by 0.14 to 0.37 eV, or 14 to 27% of the species' change to the vacuum level. A line also depends on its structure: bonds 0.02 Å shorter moved one molecule's Hf 4f by 0.22 eV.", "substrate": {"about": "Its own lines are of a hole on one atom near the clean slab's middle, which is only 6 Å under its outermost atoms, moved by their initial-state shifts to the mean of that element's atoms there.", "binding_energy_eV": {"Hf 4f7/2": {"r²SCAN": 20.53, "HSE06": 20.5, "PBEsol": 20.19}, "O 1s": {"r²SCAN": 534.35, "HSE06": 534.35, "PBEsol": 534.51}}, "standard_deviation_of_those_atoms'_levels_in_r²SCAN_eV": {"Hf": 0.2, "O": 0.3}, "electronic_permittivity_in_the_slab's_middle_in_r²SCAN": 4.4, "change_of_the_vacuum_level_from_the_clean_face's_in_r²SCAN_eV": -0.36}, "lines": [{"line": "N 1s", "atom": "N1", "which_is": "N in BuNH2, bonded to 2 H and C, and to Hf of the surface", "atoms_like_it_with_itself": 1, "bond_lengths_ang": {"H": [1.02, 1.02], "C": [1.48], "surface Hf": [2.44]}, "height_over_the_clean_face's_outermost_heavy_atom_ang": -1.4, "binding_energy_eV": {"r²SCAN": 404.51, "HSE06": 404.57, "PBEsol": 404.46}, "shifts": [{"from": "free BuNH2's N bonded to 2 H and C", "eV": {"r²SCAN": -0.24, "HSE06": -0.22, "PBEsol": -0.34}, "initial-state_part_in_r²SCAN_eV": 1.35, "final-state_part_in_r²SCAN_eV": -1.59}], "in_r²SCAN": {"bader_charge_without_and_with_the_hole_e": [-1.21, -1.24], "species'_gain_of_bader_electrons_with_the_hole": 0.15, "correction_for_the_hole's_images_already_included_eV": 2.67}}, {"line": "C 1s", "atom": "C2", "which_is": "C in BuNH2, bonded to 2 H, N and C", "atoms_like_it_with_itself": 1, "bond_lengths_ang": {"H": [1.09, 1.1], "N": [1.48], "C": [1.52]}, "height_over_the_clean_face's_outermost_heavy_atom_ang": -0.8, "binding_energy_eV": {"r²SCAN": 290.66, "HSE06": 290.72, "PBEsol": 290.58}, "shifts": [{"from": "free BuNH2's C bonded to 2 H, N and C", "eV": {"r²SCAN": -0.61, "HSE06": -0.57, "PBEsol": -0.72}, "initial-state_part_in_r²SCAN_eV": 0.72, "final-state_part_in_r²SCAN_eV": -1.33}], "in_r²SCAN": {"bader_charge_without_and_with_the_hole_e": [0.34, -0.75], "species'_gain_of_bader_electrons_with_the_hole": 0.12, "correction_for_the_hole's_images_already_included_eV": 2.74}}, {"line": "C 1s", "atom": "C3", "which_is": "C in BuNH2, bonded to 2 H and 2 C", "atoms_like_it_with_itself": 2, "bond_lengths_ang": {"H": [1.09, 1.1], "C": [1.52, 1.52]}, "height_over_the_clean_face's_outermost_heavy_atom_ang": -0.1, "binding_energy_eV": {"r²SCAN": 289.64, "HSE06": 289.68, "PBEsol": 289.63}, "shifts": [{"from": "free BuNH2's C bonded to 2 H and 2 C (the one at 290.38 eV in r²SCAN, 1.52 and 1.53 Å from its heavy neighbours)", "eV": {"r²SCAN": -0.75, "HSE06": -0.74, "PBEsol": -0.83}, "initial-state_part_in_r²SCAN_eV": 0.31, "final-state_part_in_r²SCAN_eV": -1.06}], "in_r²SCAN": {"bader_charge_without_and_with_the_hole_e": [0.07, -1.07], "species'_gain_of_bader_electrons_with_the_hole": 0.09, "correction_for_the_hole's_images_already_included_eV": 2.87}}, {"line": "C 1s", "atom": "C4", "which_is": "C in BuNH2, bonded to 3 H and C", "atoms_like_it_with_itself": 1, "bond_lengths_ang": {"H": [1.09, 1.09, 1.09], "C": [1.52]}, "height_over_the_clean_face's_outermost_heavy_atom_ang": 0.9, "binding_energy_eV": {"r²SCAN": 289.84, "HSE06": 289.88, "PBEsol": 289.81}, "shifts": [{"from": "free BuNH2's C bonded to 3 H and C", "eV": {"r²SCAN": -0.71, "HSE06": -0.69, "PBEsol": -0.77}, "initial-state_part_in_r²SCAN_eV": 0.3, "final-state_part_in_r²SCAN_eV": -1.01}], "in_r²SCAN": {"bader_charge_without_and_with_the_hole_e": [-0.02, -1.1], "species'_gain_of_bader_electrons_with_the_hole": 0.07, "correction_for_the_hole's_images_already_included_eV": 3.03}}, {"line": "Hf 4f7/2", "atom": "Hf5", "which_is": "surface Hf bonded to 6 O, and to N of the species", "atoms_like_it_with_itself": 1, "bond_lengths_ang": {"O": [2.02, 2.06, 2.07, 2.12, 2.24, 2.27], "species N": [2.44]}, "height_over_the_clean_face's_outermost_heavy_atom_ang": -3.2, "binding_energy_eV": {"r²SCAN": 20.73, "HSE06": 20.72, "PBEsol": 20.37}, "shifts": [{"from": "the substrate's own line", "eV": {"r²SCAN": 0.21, "HSE06": 0.22, "PBEsol": 0.18}, "initial-state_part_in_r²SCAN_eV": 0.13, "final-state_part_in_r²SCAN_eV": 0.08}], "in_r²SCAN": {"bader_charge_without_and_with_the_hole_e": [2.62, 2.76], "correction_for_the_hole's_images_already_included_eV": 2.43}}], "agreement_of_the_functionals": {"shifts_whose_sign_they_agree_on": 5, "shifts_whose_sign_they_disagree_on": 0, "their_mean_span": "0.10 eV, or 19% of the shifts' mean size"}, "clean_face's_top_atoms'_binding_energies_in_r²SCAN_eV": ["Hf bonded to 6 O, 3.3 Å deep: 20.79", "Hf bonded to 7 O, 3.3 Å deep: 20.74"], "structure": {"about": "In Å, with z along the outward normal. The atoms with lines are numbered, and the rest of the species and the slab's nearest atoms follow.", "cell_ang": [[11.045, 0.0, 0.0], [-0.301, 10.819, 0.0], [0.0, 0.0, 25.0]], "atoms": ["N1 0.00 0.00 0.00", "C2 1.37 0.20 0.51", "C3 1.87 -1.02 1.25", "C4 3.90 -2.19 2.21", "Hf5 -0.55 -1.44 -1.89", "C 3.32 -0.87 1.68", "H 3.32 -2.56 3.06", "H 3.86 -2.96 1.43", "H 4.93 -2.07 2.54", "H 3.41 -0.09 2.45", "H 3.90 -0.52 0.83", "H 1.23 -1.22 2.12", "H 1.79 -1.88 0.58", "H 1.42 1.09 1.15", "H 2.02 0.39 -0.35", "H -0.61 -0.27 0.77", "H -0.38 0.88 -0.35", "O -1.52 -1.95 -3.58", "O 0.36 0.11 -2.90", "O 1.46 -1.92 -1.77", "H -5.62 -1.87 0.34", "O -2.10 -1.81 -0.48", "O -1.96 0.29 -2.03", "O -0.25 -3.66 -2.27", "H -2.23 -2.75 -0.28", "O -5.08 -1.79 -0.45", "O 4.89 1.97 0.11", "O 4.10 -0.38 -2.05", "O 3.83 -3.81 -1.26", "O 2.47 1.55 -2.92", "O -0.21 3.06 -2.30", "Hf 2.28 -0.55 -3.16", "H 4.22 2.55 0.47", "Hf 4.40 1.71 -1.99", "O -3.47 1.17 0.49", "Hf -1.02 1.52 -3.53", "H -3.58 1.12 1.44", "Hf -0.83 -3.70 -4.37", "Hf -3.60 -0.29 -1.08", "H 5.70 5.28 0.87", "O 3.29 3.43 -1.31"]}, "run_times": ["the ground state of a slab in VASP, in PBEsol and then r²SCAN and then HSE06, with its answer to a field (121 atoms): 2,000 s on 16 vCPUs (AMD EPYC).", "a core hole of a slab in VASP, in PBEsol and then r²SCAN and then HSE06, 5 runs (121 atoms): 1,166 to 1,609 s each on 16 vCPUs (AMD EPYC, Intel Xeon)."]}